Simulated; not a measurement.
{"formula": "Cu2As2Se5", "space_group": "C2/m", "property": "lattice thermal conductivity", "of": {"temperature_K": 600}, "method": {"name": "the phonons' Boltzmann equation with three-phonon, four-phonon and isotope scattering but none by electrons, and wave-like tunnelling between branches, on forces from r²SCAN+rVV10", "program": "The DFT code, phono3py 4.13 and FourPhonon 1.3, with our own scripts for the force constants", "known_error": "In our tests near 300 K, some in PBEsol, crystals that were too anharmonic for this method or had imaginary modes came out at 0.3 to 4 times the measured value."}, "notes": ["The crystal is taken as perfectly ordered, and any mixing of its elements on one kind of site, as in a solid solution, would usually lower the conductivity, and greatly if their masses differ widely.", "An element's sites are numbered in the order in which the structure lists them.", "The supercells' electrons are smeared by 0.2 eV, which weakens any anomaly that comes from the Fermi surface.", "Wavevectors q are in the reciprocal axes of the conventional cell."], "caution": "Some of these results are doubtful; see the notes after them.", "values": {"conductivity_W_per_m_K": null}, "structure": {"cell": {"a": 18.546, "b": 3.514, "c": 6.452, "beta": 99.22}, "sites": [["Cu", "4i", 0.4055, 0, 0.0147], ["As", "4i", 0.0973, 0, 0.5198], ["Se", "2a", 0, 0, 0], ["Se", "4i", 0.1667, 0, 0.8663], ["Se", "4i", 0.3355, 0, 0.6316]], "relaxed_in": "r²SCAN+rVV10", "starting_structure": "a calculated one from the Alexandria database"}, "ground_state": {"method": "r²SCAN+rVV10", "program": "dft", "energy_above_hull_meV_per_atom": 72, "magnetic_order": "none"}, "notes_on_the_results": {"notes": ["The conductivity isn't settled, since in displacements as large as thermal motion's at 600 K the cubic forces are 30.2% of the harmonic ones, and we trust force constants of the lattice at rest only up to 30%. The fitted force constants give no imaginary phonon.", "Its phonons' widths are on average 16.3% of their frequencies, counting none as over 100%, where we trust this perturbation theory only up to 8%. Without four-phonon scattering, whose calculated rates are unsure once they are so high, the mean width would be 9.6%. Much of the heat would pass by tunnelling between modes, which this method overestimates in a crystal of weakly bound layers, chains or molecules. The solution itself came to 0.61 W/(m K), as a mean over directions. That and the figures below may be far off, and count as no values. In our tests, crystals that were too anharmonic mostly came out at 0.4 to 0.9 times their measured conductivities, but CuI at 4 times. The force constants were fitted to the forces in 158 randomly displaced supercells, without the long-range forces of Born charges, which need a gap.", "By direction, the solution came to 0.30 W/(m K) along a, 0.96 along b and 0.59 along c, and its principal values are 0.28, 0.60 and 0.96. The lowest lies 6° from the normal to b and c. The lowest isn't settled, since much of it is tunnelling between modes, which this method overestimates across weakly bound layers or chains.", "In r²SCAN+rVV10 the crystal has no gap, or one of under 0.1 eV. Heat that electrons carry, which is most of a good metal's, is left out, and so is their scattering of phonons. In our test, InAs, InSb and black phosphorus, whose calculated gaps are under 0.1 eV, came within 13% of their measured conductivities. Cu, TiC and θ-TaN came within 15% of the lattice's part in published calculations that have that scattering, but W was 4 times as high. Al was about 2 to 3.5 times as high as published even without it. TiN, HfN, TaC and NbC, which were checked for their high values, were 4 to 9 times as high as published lattice parts.", "The heat capacity is 1.78 MJ/(m³ K). In displacements as large as classical thermal motion's, the cubic forces are 30% of the harmonic ones. The strongest bonds set that figure, which says little of a loosely held atom. Over all the modes, most of which carry little heat, the phonons' widths are on average 16.3% of their frequencies, and would be 9.6% without four-phonon scattering. Four-phonon collisions make 23% of the scattering of those that carry the heat.", "Half of the heat is carried by phonons below 31 cm⁻¹, and nine tenths below 104, in a spectrum that reaches 279 and whose widest gap runs from 172 to 200. Half is carried by free paths of over 6.8 nm, in modes that hold 0.91% of the heat capacity. Half is carried by phonons that are faster than 1.7 km/s, and half by those that live longer than 3.4 ps. These medians follow whichever modes still carry the heat, so more scattering can raise them.", "By frequency, in steps of 25 cm⁻¹ from zero, the shares of the heat are 38, 33, 12, 7, 4, 1, 0, 0, 1 and 1%, with 4% above 250. By branch, counted from the lowest at each wavevector, the first 6 carry 19, 29, 16, 7, 4 and 2%, and the other 21 together 23%.", "These are the 8 modes with the largest shares of the heat on this mesh of 1,026 wavevectors, each with its number of equivalent wavevectors, its frequency, speed and lifetime, and their joint share: branch 2 at q = (0, 0, 1/9), ×2, 13 cm⁻¹, 2.2 km/s, 55 ps, 4.6%; branch 3 at q = (0, 1/19, 0), ×2, 22 cm⁻¹, 4.2 km/s, 11 ps, 2.8%; branch 3 at q = (1/3, 1/19, 0), ×4, 25 cm⁻¹, 3.5 km/s, 6.3 ps, 2.4%; branch 2 at q = (0, 1/19, 0), ×2, 11 cm⁻¹, 2.2 km/s, 31 ps, 2.2%; branch 3 at q = (0, 1/19, 1/9), ×4, 29 cm⁻¹, 3.5 km/s, 4.1 ps, 1.4%; branch 2 at q = (0, 1/19, 1/9), ×4, 19 cm⁻¹, 2.4 km/s, 8.6 ps, 1.4%; branch 2 at q = (1/3, 0, −1/9), ×2, 14 cm⁻¹, 2.0 km/s, 18 ps, 1.3%; branch 3 at q = (1/3, 0, 0), ×2, 15 cm⁻¹, 2.4 km/s, 11 ps, 1.2%. The modes nearest Γ also stand for the longer waves that the mesh misses, so their shares, and those of the lowest frequencies, depend on the mesh. The four-phonon rates are sampled at random, so the lifetime and share of a mode that is scattered mostly that way can be far off.", "It would be 26% higher without four-phonon scattering, the same with one isotope of each element, and 1% lower by relaxation times, which treat every collision as resisting the flow. Tunnelling between modes gives 32% of it, or 0.20 W/(m K), which is left out of the shares of the heat above. Our own correction for the longest sound waves, which phono3py's mesh samples poorly, gives 8% of the conductivity. In grains of 100 nm, whose walls scatter every phonon, it is 0.56 W/(m K), or 92% as much. That includes 0.20 W/(m K) of tunnelling, which was calculated again with the walls' scattering added to the modes' widths. Of the heat in those grains, tunnelling aside, half is carried below 35 cm⁻¹ and nine tenths below 111, and the lowest three branches carry 59%. Tunnelling isn't calculated again for the mean values without four-phonon scattering and with one isotope of each element, but is held at 0.20 W/(m K).", "By the fitted force constants, the lowest optical mode at Γ is 28 cm⁻¹, moving the atoms mostly along c, with 50% of its kinetic energy on Se (26% on Se2 and 24% on Se3), 34% on As and 16% on Cu; and the lowest mode of the waves that double the cell, at the zone-boundary point q = (1, 0, 0), is 20 cm⁻¹, moving the atoms mostly along b, with 59% of its kinetic energy on Se (26% on Se2 and 20% on Se3), 22% on Cu and 19% on As. Under 40 cm⁻¹ the fit can be off by tens of cm⁻¹, and can hide a weak instability. A mode can be low because its atoms are heavy, so these shares needn't show which atom is held most loosely.", "At 600 K its phonons are strongly damped. Heat then also shifts their frequencies, which is left out, and can change the value by a third or more.", "A separate calculation of its harmonic spectrum, by frozen waves, found no imaginary mode at its own wavevectors."]}, "run_times": {"this_property": ["Drawing of randomly displaced supercells: 2 s on 4 vCPUs (Intel Xeon).", "r²SCAN+rVV10 single point, 162 runs: from 19 s (27 atoms, 36 k-points) to 2.5 min (45 atoms, 48 k-points) on 16 vCPUs (Intel Xeon), summing to 2.2 h.", "phono3py and FourPhonon, phonon Boltzmann transport with three-phonon scattering and randomly sampled four-phonon processes, after a fit of force constants to given forces (9 atoms, 1,026 three-phonon q-points): 8.5 min on 16 vCPUs (AMD EPYC).", "Together these used 38 vCPU-hours."]}}